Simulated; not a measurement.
{"formula": "Sr2Ni3CuSn4", "space_group": "P-4m2", "property": "orbital make-up of the electronic states", "method": {"name": "r²SCAN, with Löwdin's projections of the states", "program": "our DFT code", "known_error": "In our tests on 61 crystals, our DFT code and VASP agreed within 0.05 eV on a centre and 1 point on a share nine times in ten, but another choice of orbitals often changes a share by 10 to 60% of itself, and typically moves a centre by 0.1 eV, or by 0.3 for an early metal's d and 0.7 for a metal's p."}, "notes": ["Our DFT code projects the states on free atoms' orbitals, made orthogonal by Löwdin's method, and our own script averages over energy, so counts and shares are approximate.", "A shell's centre is the mean energy of the middle 80% of its filled states, over all its element's atoms, and its marks are the means around their 10% and 90% points. Its count includes its share of the bonds, so a formally empty shell has one too.", "Energies are from the Fermi level, and states are counted down to −12 eV, or −17 for Sn 5s and Sn 5p. A shell may have gaps between its marks, so its centre is a mean and needn't be a level. Weight in a distant band can pull a mark far out, and the centre too.", "Densities of states are of both spins, and are converged to about 5%, except beside narrow peaks and in dips. Those at the Fermi level are averaged over about 0.1 eV, so beside a steep edge they take in its tail.", "The rest of the states lies in shells that aren't named, such as most elements' outer s, or in no orbital, as between the atoms. Most metals' empty p shells aren't projected on, so their neighbours' counts and shares take in part of that weight.", "The empty d shell of Sr is projected on for the shares, and not for the counts.", "The d shell of Sr is wide enough to take in part of the neighbours' states, so its weight at the Fermi level can be too high.", "These states are calculated without spin–orbit coupling, which would split Sn 5p."], "values": {"filled_shells": {"Ni 3d": {"electrons_per_atom": 9.0, "centre_eV": -1.64, "lower_mark_eV": -2.7, "upper_mark_eV": -0.8}, "Cu 3d": {"electrons_per_atom": 9.8, "centre_eV": -3.24, "lower_mark_eV": -3.8, "upper_mark_eV": -2.4}, "Sn 5s": {"electrons_per_atom": 1.6, "centre_eV": -7.55, "lower_mark_eV": -9.5, "upper_mark_eV": -3.1}, "Sn 5p": {"electrons_per_atom": 3.2, "centre_eV": -2.72, "lower_mark_eV": -5.5, "upper_mark_eV": -0.5}}, "states_at_the_fermi_level_per_eV_per_atom": 0.49, "mean_states_per_eV_per_atom_in_ranges_from_the_fermi_level": {"−1.5 to 0 eV": 1.02, "−0.3 to 0 eV": 0.58, "0 to 0.3 eV": 0.48, "0 to 1.5 eV": 0.4}, "shares_at_the_fermi_level_percent": {"Sn 5p": 37, "Ni 3d": 33, "Sr 4d": 18, "Sn 5s": 3, "Cu 3d": 2, "the rest": 7}, "states_at_the_fermi_level_per_eV_per_atom_of_its_element": {"Sr 4d": 0.44, "Ni 3d": 0.54, "Cu 3d": 0.12, "Sn 5s": 0.035, "Sn 5p": 0.45}}, "structure": {"cell": {"a": 4.503, "c": 10.352}, "sites": [["Sr", "2g", 0, 0.5, 0.2436], ["Ni", "1a", 0, 0, 0], ["Ni", "2g", 0, 0.5, 0.6253], ["Cu", "1b", 0.5, 0.5, 0], ["Sn", "1c", 0.5, 0.5, 0.5], ["Sn", "1d", 0, 0, 0.5], ["Sn", "2g", 0, 0.5, 0.875]], "relaxed_in": "r²SCAN", "starting_structure": "a calculated one from the Alexandria database"}, "ground_state": {"method": "r²SCAN", "program": "our DFT code", "energy_above_hull_meV_per_atom": 34, "magnetic_order": "none"}, "notes_on_the_results": {"notes": ["Within 1.5 eV of the Fermi level the density of states, per eV and atom and averaged over about 0.1 eV, is highest (3.30) at the lower end of that range. Within 1.5 eV of the Fermi level it is lowest (0.27) at the upper end of that range."]}, "run_times": {"this_property": ["Our DFT code, r²SCAN single point with density of states, 2 runs (10 atoms, 256 k-points, 1,575-point k-mesh for the density of states): 40 to 44 s each on 16 vCPUs (AMD EPYC).", "Of these, the runs added for the analysis of the shells (methods run: r²SCAN) used 11 vCPU-minutes.", "Of these, the runs added for the analysis of the Fermi level (methods run: r²SCAN) used 12 vCPU-minutes.", "A calculation may also rest on runs that weren't added for it."]}}